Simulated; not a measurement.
{"material": "amorphous Al₂Ti₂O₇ on monolayer WS₂", "family": "amorphous insulators on monolayer channels", "design": {"channel": "WS2", "host": "Ti", "guest": "Al", "share": 0.5, "nitrogen": 0}, "what": "one periodic stack of amorphous Al₂Ti₂O₇ and monolayer WS₂, with two interfaces", "formula": "Al22Ti22W12H8O81S24", "method": "A stack is periodic, with one perfect trigonal prismatic sheet of 12 formula units between the two faces of a film of the insulator. The film was melted and quenched alone by the learned potential PET-MAD, with every mass set to 25 u, and four hydrogens on each face, which extra anions balance (two H₂O in an oxide). Restraints kept it within 21 Å, the anions apart, and each hydrogen on an anion near its face. That potential, with D3's dispersion, laid the sheet on the film and set the stack's height. Then r²SCAN+rVV10 relaxed its atoms for up to about eight steps at Γ, and r²SCAN at one other k-point lined up the sheet and the film's middle by the potentials at their atoms. The insulator's edges are medians over 6 cells of the glass alone, which PET-MAD quenched and r²SCAN relaxed. They are from PBE0 with 1/ε∞ of exact exchange, in one snapshot of PET-MAD's zero-point and 300 K vibrations. The sheet is cut from the 2H crystal, as r²SCAN+rVV10 relaxes that. Its edges are the free sheet's in HSE06, each moved as spin–orbit coupling moves r²SCAN's. The code is our DFT code, but for the crystal, the spin–orbit shifts and the glass's ε∞, which are VASP's.", "check_against_measurements": {"summary": "This method failed its check, against 20 barriers for holes by photoemission on MoS₂ and WS₂ of one or more layers. A change of insulator was 1.31 eV off (root mean square), where 0.5 was allowed and predicting no change gives 1.28. The values were 1.0 eV off, and the worst, one each of TiO₂ and ZnO, 2.5 eV. Three changes of channel on silica were 0.95 eV off, against 0.57. Six conduction edges by internal photoemission were from 0.4 eV too low to 1.4 eV too high. These figures are from before hydrogen was tethered to the anions in the melt. The channel's gap, which the barrier for electrons subtracts, is unchecked, as are the density, the permittivity and the bonds.", "properties": {}}, "caveats": ["The barriers rest on the dipoles of the film's faces, which the potential and the assumed amount of hydrogen set, and the standard errors leave that out. The potential feels no long-range field, and nothing keeps a film unpolarised. So a stack's barriers are for the film's middle, between faces whose own can differ by 2 eV. An insulator that is grown on a sheet may meet it quite differently, and its screening of the sheet's gap isn't included.", "A stack has a gap if r²SCAN gives it over 0.3 eV at its one k-point. The others are averaged in, and the mean is unsound if they are the majority.", "By our own rule, a cell is partly crystallised if its cations' strongest Bragg peak is over half a perfect crystal's. Glassy ones have 0.15 to 0.4 of it, and some lie between.", "The hybrid's gaps of these glasses can miss those of real films by about 2 eV either way. Silica's is 9.9 eV against a measured 8.9 (Afanas'ev and Stesmans, 2000).", "The quick quench leaves defects in some films, such as molecules of water, or silicon with under four anions."], "against_photoemission": "This very pair wasn't compared. In the check's Al₂O₃ on monolayer WS₂, the barrier for holes is 0.32 eV above one group's measured value. This design may miss by another amount.", "this_stack": {"electron_barrier_ev": 0.281, "hole_barrier_ev": 3.199, "r2scan_gap_at_one_k_point_ev": 1.47}, "mean_of_all_stacks": {"electron_barrier_ev": 0.71, "hole_barrier_ev": 2.771, "percent_with_a_gap": 100.0}, "partly_crystallised": false, "strongest_bragg_peak_of_the_cations": 0.208, "closest_pair_across_without_hydrogen": {"atoms": "S–O", "angstrom": 2.93}, "hydrogens_on_no_anion": 0, "oxygens_with_two_or_more_hydrogens": 0, "quench_ps": 13.8, "structure_from_learned_potential": {"lattice_angstrom": [[10.97, 0.0, 0.0], [-5.485, 9.5, 0.0], [0.0, 0.0, 24.982]], "sites_fractional": [["W", 0.1621, 0.6579, 0.063], ["S", 0.8301, 0.3228, 0.0011], ["S", 0.8286, 0.3235, 0.1255], ["W", 0.329, 0.9906, 0.0628], ["S", 0.9956, 0.6566, 0.0003], ["S", 0.9953, 0.6571, 0.1252], ["W", 0.1617, 0.1569, 0.0633], ["S", 0.829, 0.824, 0.0004], ["S", 0.8284, 0.8223, 0.1255], ["W", 0.3295, 0.4907, 0.0627], ["S", 0.9954, 0.157, 0.0007], ["S", 0.9959, 0.1573, 0.1261], ["W", 0.4949, 0.8235, 0.0629], ["S", 0.1619, 0.4902, 0.0011], ["S", 0.1627, 0.4912, 0.1254], ["W", 0.4958, 0.3236, 0.0625], ["S", 0.1622, 0.9912, 0.0005], ["S", 0.1622, 0.9909, 0.1257], ["W", 0.6623, 0.6566, 0.0626], ["S", 0.3283, 0.3233, 0.0004], ["S", 0.3295, 0.3247, 0.1252], ["W", 0.8297, 0.9904, 0.0635], ["S", 0.4959, 0.6572, 0.0001], ["S", 0.4954, 0.6574, 0.1246], ["W", 0.6621, 0.157, 0.0633], ["S", 0.3288, 0.8238, 0.0002], ["S", 0.3286, 0.8241, 0.1255], ["W", 0.8295, 0.4898, 0.0628], ["S", 0.4963, 0.1573, 0.0002], ["S", 0.4952, 0.1579, 0.1254], ["W", 0.9957, 0.8237, 0.0629], ["S", 0.663, 0.4899, 0.0], ["S", 0.6628, 0.4896, 0.1246], ["W", 0.9951, 0.3225, 0.0636], ["S", 0.663, 0.9905, 0.0019], ["S", 0.662, 0.9901, 0.1257], ["Ti", 0.5531, 0.9327, 0.5408], ["O", 0.0142, 0.1067, 0.4463], ["O", 0.0308, 0.7006, 0.3141], ["O", 0.7887, 0.6222, 0.2891], ["O", 0.9126, 0.0945, 0.6079], ["O", 0.4953, 0.8137, 0.4016], ["O", 0.5233, 0.3712, 0.8607], ["Al", 0.2346, 0.2383, 0.2922], ["Al", 0.9005, 0.3572, 0.742], ["O", 0.0129, 0.3715, 0.4114], ["Al", 0.8251, 0.3756, 0.6471], ["Al", 0.1396, 0.0961, 0.7955], ["Al", 0.8921, 0.5355, 0.2874], ["O", 0.0554, 0.9353, 0.648], ["O", 0.2056, 0.5734, 0.3157], ["O", 0.4237, 0.7143, 0.7162], ["O", 0.0207, 0.34, 0.883], ["O", 0.3911, 0.0941, 0.6047], ["O", 0.1606, 0.0194, 0.5233], ["Al", 0.1706, 0.1139, 0.464], ["Ti", 0.0976, 0.8154, 0.5015], ["O", 0.4822, 0.6151, 0.5719], ["O", 0.4922, 0.2724, 0.4032], ["O", 0.2246, 0.0366, 0.4165], ["Ti", 0.1067, 0.8959, 0.717], ["O", 0.6697, 0.1582, 0.5678], ["O", 0.8676, 0.0117, 0.7021], ["O", 0.7737, 0.3242, 0.8858], ["Ti", 0.5454, 0.2531, 0.584], ["O", 0.6868, 0.3962, 0.6247], ["Ti", 0.67, 0.3396, 0.8375], ["O", 0.698, 0.0142, 0.8788], ["Al", 0.8193, 0.5967, 0.7708], ["O", 0.441, 0.4693, 0.664], ["O", 0.2303, 0.9979, 0.7867], ["O", 0.7603, 0.3408, 0.4372], ["O", 0.5867, 0.0391, 0.4732], ["O", 0.3864, 0.3906, 0.2639], ["Ti", 0.1946, 0.9991, 0.5941], ["Ti", 0.5336, 0.6654, 0.4088], ["O", 0.4315, 0.8179, 0.8205], ["O", 0.194, 0.5258, 0.7973], ["O", 0.965, 0.7468, 0.7466], ["Ti", 0.2975, 0.7063, 0.4559], ["O", 0.5776, 0.5363, 0.4537], ["O", 0.5764, 0.1098, 0.364], ["Ti", 0.754, 0.9233, 0.6394], ["Al", 0.5778, 0.9804, 0.8296], ["Al", 0.8783, 0.9425, 0.4154], ["O", 0.7624, 0.2363, 0.6962], ["O", 0.6965, 0.921, 0.564], ["Ti", 0.585, 0.5171, 0.2888], ["O", 0.4553, 0.558, 0.783], ["Al", 0.6373, 0.0642, 0.7136], ["O", 0.1982, 0.5953, 0.5113], ["O", 0.47, 0.3767, 0.5736], ["O", 0.8632, 0.2202, 0.5008], ["Ti", 0.3489, 0.0626, 0.3656], ["O", 0.3109, 0.8882, 0.3467], ["O", 0.3335, 0.5565, 0.4205], ["O", 0.1935, 0.3129, 0.3471], ["O", 0.4137, 0.8432, 0.5942], ["O", 0.9566, 0.2568, 0.7781], ["O", 0.5938, 0.6008, 0.2238], ["O", 0.2998, 0.2874, 0.4771], ["O", 0.6765, 0.7263, 0.6502], ["O", 0.114, 0.1828, 0.2406], ["O", 0.804, 0.4223, 0.7768], ["Al", 0.8706, 0.0638, 0.772], ["O", 0.2619, 0.8477, 0.4723], ["O", 0.133, 0.0965, 0.7249], ["O", 0.6031, 0.3615, 0.3068], ["O", 0.5692, 0.2727, 0.5095], ["O", 0.4534, 0.765, 0.5043], ["O", 0.9493, 0.8463, 0.468], ["O", 0.6123, 0.9449, 0.6624], ["Ti", 0.5415, 0.6081, 0.7094], ["O", 0.9469, 0.6161, 0.4832], ["Ti", 0.3668, 0.8127, 0.6694], ["O", 0.9209, 0.8969, 0.3553], ["O", 0.5572, 0.6098, 0.3445], ["Ti", 0.658, 0.3018, 0.3648], ["Al", 0.1053, 0.3574, 0.8216], ["Ti", 0.7926, 0.6714, 0.4687], ["O", 0.4633, 0.0199, 0.7191], ["Al", 0.3222, 0.3671, 0.6095], ["Al", 0.1869, 0.7154, 0.3384], ["Ti", 0.3217, 0.6373, 0.567], ["O", 0.8536, 0.426, 0.3449], ["O", 0.1037, 0.3131, 0.6783], ["Al", 0.4126, 0.0941, 0.7706], ["O", 0.7909, 0.0537, 0.4041], ["Al", 0.1004, 0.45, 0.6404], ["O", 0.2198, 0.4392, 0.5879], ["Ti", 0.184, 0.4578, 0.371], ["O", 0.2982, 0.1283, 0.3117], ["O", 0.8365, 0.617, 0.3983], ["O", 0.6925, 0.0187, 0.7727], ["Ti", 0.9319, 0.5112, 0.4195], ["O", 0.2209, 0.2767, 0.8198], ["Al", 0.8559, 0.1923, 0.5699], ["Ti", 0.6107, 0.5773, 0.5934], ["O", 0.2215, 0.8375, 0.6894], ["Al", 0.9277, 0.2029, 0.4384], ["Al", 0.3623, 0.6624, 0.786], ["Al", 0.695, 0.2181, 0.4929], ["Al", 0.9002, 0.7378, 0.3412], ["O", 0.9783, 0.4766, 0.6883], ["Al", 0.609, 0.9958, 0.4057], ["O", 0.2362, 0.6344, 0.6371], ["O", 0.7174, 0.7873, 0.4371], ["Ti", 0.0587, 0.1367, 0.6649], ["O", 0.1327, 0.6346, 0.4045], ["O", 0.9663, 0.0186, 0.8129], ["O", 0.7776, 0.5711, 0.8399], ["O", 0.9361, 0.3601, 0.6], ["O", 0.1287, 0.8123, 0.5712], ["Ti", 0.4188, 0.3801, 0.8069], ["Ti", 0.4782, 0.3487, 0.4661], ["O", 0.9168, 0.4752, 0.2281], ["O", 0.2072, 0.1849, 0.6145], ["O", 0.6733, 0.5755, 0.7349], ["O", 0.5493, 0.1348, 0.8196], ["O", 0.4428, 0.2699, 0.7622], ["O", 0.7396, 0.6351, 0.5422], ["H", 0.0252, 0.0986, 0.2454], ["H", 0.9632, 0.421, 0.2279], ["H", 0.6862, 0.6728, 0.2127], ["H", 0.367, 0.4324, 0.2335], ["H", 0.8666, 0.3235, 0.8856], ["H", 0.0746, 0.4027, 0.9116], ["H", 0.7383, 0.6167, 0.8606], ["H", 0.6795, 0.9947, 0.9162]]}, "structure_after_r2scan": {"lattice_angstrom": [[10.97, 0.0, 0.0], [-5.485, 9.5, 0.0], [0.0, 0.0, 24.982]], "sites_fractional": [["W", 0.1495, 0.6429, 0.0625], ["S", 0.8174, 0.3083, 0.0005], ["S", 0.8158, 0.3081, 0.1254], ["W", 0.3165, 0.9757, 0.0623], ["S", 0.9831, 0.6421, 0.9993], ["S", 0.9833, 0.6431, 0.1251], ["W", 0.1495, 0.1421, 0.0627], ["S", 0.8163, 0.8089, 0.9997], ["S", 0.8165, 0.8081, 0.1252], ["W", 0.3168, 0.4754, 0.0622], ["S", 0.983, 0.1418, 0.9997], ["S", 0.983, 0.1414, 0.1257], ["W", 0.4819, 0.808, 0.0623], ["S", 0.1494, 0.4753, 0.0003], ["S", 0.1502, 0.4759, 0.1253], ["W", 0.4833, 0.3088, 0.0622], ["S", 0.1499, 0.976, 0.9995], ["S", 0.1498, 0.9754, 0.1253], ["W", 0.6493, 0.6416, 0.0623], ["S", 0.3161, 0.3084, 0.9995], ["S", 0.317, 0.3091, 0.1252], ["W", 0.8169, 0.9756, 0.0627], ["S", 0.4831, 0.642, 0.9992], ["S", 0.4821, 0.6422, 0.1246], ["W", 0.6496, 0.1424, 0.0627], ["S", 0.316, 0.809, 0.9994], ["S", 0.3162, 0.8091, 0.1253], ["W", 0.8172, 0.4755, 0.0625], ["S", 0.4836, 0.1423, 0.9994], ["S", 0.4828, 0.1424, 0.1253], ["W", 0.9834, 0.8088, 0.0622], ["S", 0.6505, 0.4754, 0.9994], ["S", 0.6503, 0.4749, 0.1249], ["W", 0.9828, 0.3077, 0.063], ["S", 0.6497, 0.9754, 0.0007], ["S", 0.6491, 0.9748, 0.1254], ["Ti", 0.5582, 0.9368, 0.5409], ["O", 0.0178, 0.1111, 0.4462], ["O", 0.0324, 0.7014, 0.315], ["O", 0.7908, 0.6241, 0.2894], ["O", 0.9166, 0.1019, 0.6083], ["O", 0.4968, 0.8179, 0.4029], ["O", 0.5253, 0.3731, 0.858], ["Al", 0.2379, 0.2421, 0.2945], ["Al", 0.9046, 0.3603, 0.7416], ["O", 0.0166, 0.376, 0.4122], ["Al", 0.831, 0.3832, 0.6469], ["Al", 0.1422, 0.0975, 0.7953], ["Al", 0.8937, 0.5372, 0.2877], ["O", 0.0523, 0.9387, 0.6469], ["O", 0.2125, 0.5773, 0.3171], ["O", 0.427, 0.7206, 0.7157], ["O", 0.0209, 0.3416, 0.8812], ["O", 0.3941, 0.0983, 0.6041], ["O", 0.1613, 0.0229, 0.5243], ["Al", 0.1745, 0.1201, 0.4651], ["Ti", 0.1005, 0.8201, 0.5014], ["O", 0.4876, 0.6202, 0.5719], ["O", 0.4971, 0.2805, 0.405], ["O", 0.2315, 0.0443, 0.4184], ["Ti", 0.1075, 0.9003, 0.7156], ["O", 0.676, 0.1655, 0.5686], ["O", 0.8708, 0.0161, 0.702], ["O", 0.779, 0.3262, 0.8841], ["Ti", 0.5497, 0.258, 0.5848], ["O", 0.6917, 0.4026, 0.6251], ["Ti", 0.675, 0.3432, 0.8368], ["O", 0.7069, 0.0226, 0.8757], ["Al", 0.8221, 0.5988, 0.7701], ["O", 0.4436, 0.4739, 0.6643], ["O", 0.2338, 0.0009, 0.7855], ["O", 0.7645, 0.3446, 0.4382], ["O", 0.5898, 0.0445, 0.4738], ["O", 0.3879, 0.3941, 0.2652], ["Ti", 0.1959, 0.0005, 0.5948], ["Ti", 0.537, 0.6687, 0.4101], ["O", 0.4355, 0.8224, 0.8197], ["O", 0.1968, 0.5281, 0.7957], ["O", 0.9675, 0.7488, 0.7453], ["Ti", 0.3031, 0.7132, 0.4557], ["O", 0.5806, 0.5432, 0.4553], ["O", 0.5761, 0.1135, 0.3657], ["Ti", 0.7598, 0.928, 0.6395], ["Al", 0.5812, 0.9857, 0.8286], ["Al", 0.8825, 0.9469, 0.4155], ["O", 0.7672, 0.2409, 0.695], ["O", 0.701, 0.9238, 0.5641], ["Ti", 0.5872, 0.5215, 0.2891], ["O", 0.458, 0.5634, 0.782], ["Al", 0.6411, 0.0686, 0.7123], ["O", 0.2045, 0.6021, 0.5117], ["O", 0.4753, 0.3821, 0.5739], ["O", 0.8666, 0.2233, 0.501], ["Ti", 0.3526, 0.0658, 0.3666], ["O", 0.3119, 0.8903, 0.3485], ["O", 0.337, 0.5606, 0.4221], ["O", 0.2017, 0.3161, 0.351], ["O", 0.4167, 0.8484, 0.5938], ["O", 0.9599, 0.2595, 0.7776], ["O", 0.5964, 0.6097, 0.226], ["O", 0.3035, 0.2927, 0.4795], ["O", 0.6806, 0.7306, 0.6502], ["O", 0.1102, 0.1849, 0.2461], ["O", 0.8063, 0.4243, 0.776], ["Al", 0.8722, 0.0667, 0.7727], ["O", 0.2655, 0.8532, 0.4726], ["O", 0.1359, 0.0989, 0.7243], ["O", 0.6053, 0.3649, 0.3078], ["O", 0.5743, 0.2784, 0.5104], ["O", 0.459, 0.77, 0.5047], ["O", 0.953, 0.8516, 0.4674], ["O", 0.6161, 0.948, 0.6616], ["Ti", 0.5452, 0.613, 0.7093], ["O", 0.9518, 0.622, 0.4825], ["Ti", 0.3719, 0.8203, 0.6686], ["O", 0.9237, 0.9001, 0.3553], ["O", 0.5612, 0.6131, 0.346], ["Ti", 0.6596, 0.3071, 0.3658], ["Al", 0.1096, 0.3605, 0.8208], ["Ti", 0.7961, 0.676, 0.4683], ["O", 0.4661, 0.0225, 0.7176], ["Al", 0.3269, 0.3718, 0.6095], ["Al", 0.1895, 0.7174, 0.3386], ["Ti", 0.3276, 0.6425, 0.5672], ["O", 0.856, 0.4309, 0.3465], ["O", 0.1085, 0.3191, 0.6786], ["Al", 0.4154, 0.0979, 0.7693], ["O", 0.7933, 0.0576, 0.4044], ["Al", 0.1059, 0.4563, 0.6407], ["O", 0.2249, 0.4448, 0.5883], ["Ti", 0.1892, 0.4615, 0.3723], ["O", 0.305, 0.1334, 0.3125], ["O", 0.837, 0.621, 0.3988], ["O", 0.6947, 0.0224, 0.7712], ["Ti", 0.9358, 0.514, 0.4194], ["O", 0.2238, 0.2788, 0.8187], ["Al", 0.862, 0.2005, 0.5702], ["Ti", 0.617, 0.5824, 0.5936], ["O", 0.2248, 0.8497, 0.6849], ["Al", 0.9307, 0.2065, 0.4386], ["Al", 0.3649, 0.6664, 0.7853], ["Al", 0.6989, 0.223, 0.4937], ["Al", 0.9016, 0.7404, 0.3412], ["O", 0.9834, 0.4818, 0.6887], ["Al", 0.6111, 0.9999, 0.4065], ["O", 0.2406, 0.6402, 0.6372], ["O", 0.7216, 0.793, 0.4376], ["Ti", 0.0625, 0.1426, 0.6646], ["O", 0.1362, 0.6379, 0.4052], ["O", 0.9685, 0.0189, 0.8119], ["O", 0.7805, 0.5736, 0.8389], ["O", 0.9427, 0.3684, 0.5998], ["O", 0.1312, 0.8154, 0.5713], ["Ti", 0.422, 0.3834, 0.8048], ["Ti", 0.4821, 0.3548, 0.4679], ["O", 0.9158, 0.4695, 0.2302], ["O", 0.2116, 0.19, 0.615], ["O", 0.6747, 0.5769, 0.735], ["O", 0.5523, 0.1389, 0.8179], ["O", 0.4432, 0.2723, 0.7594], ["O", 0.7457, 0.6383, 0.5429], ["H", 0.0213, 0.1009, 0.251], ["H", 0.9551, 0.4087, 0.2294], ["H", 0.6886, 0.6804, 0.2139], ["H", 0.3684, 0.4334, 0.234], ["H", 0.8738, 0.3263, 0.8839], ["H", 0.0713, 0.3954, 0.9123], ["H", 0.7425, 0.6186, 0.8608], ["H", 0.6954, 0.0046, 0.9134]]}, "definitions": "The barrier for holes is the channel's valence edge less the insulator's, and that for electrons is the insulator's conduction edge less the channel's. By our own rule, the glass's valence edge passes over one filled level for every 20 anions, which in oxides usually puts it 0.2 to 0.7 eV under the highest, and with nitrogen can put it further. Its conduction edge passes over up to as many empty levels that are spread over fewer than ten atoms.", "run_times": ["r²SCAN and HSE06 on the channel in our DFT code, 2 runs (3 to 12 atoms): 22 to 28 s each on 16 vCPUs (AMD EPYC, Intel Xeon).", "melt, quench and vibrations of the glass with PET-MAD, 6 runs (110 atoms): 818 to 1,363 s each on 4 vCPUs (Intel Xeon).", "r²SCAN relaxation of the glass in our DFT code, 6 runs (110 atoms): 114 to 442 s each on 16 vCPUs (AMD EPYC, Intel Xeon).", "levels of the glass in our DFT code, once with HSE06 and twice with dielectric-dependent PBE0, 6 runs (110 atoms): 258 to 387 s each on 16 vCPUs (AMD EPYC, Intel Xeon).", "melt and quench of the film with PET-MAD, 16 runs (133 atoms): 1,042 to 1,941 s each on 4 vCPUs (Intel Xeon).", "relaxation of the sheet on the film with PET-MAD and D3, 16 runs (169 atoms): 486 to 918 s each on 4 vCPUs (AMD EPYC).", "r²SCAN+rVV10 relaxation of the stack in our DFT code, 16 runs (169 atoms): 56 to 456 s each on 16 vCPUs (AMD EPYC, Intel Xeon)."]}